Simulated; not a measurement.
{"formula": "SrCaSi", "space_group": "F-43m", "property": "spin–orbit splittings at the band edges", "method": {"name": "r²SCAN with spin–orbit coupling", "program": "dft", "known_error": "In our tests on 11 semiconductors with no atom heavier than tellurium, r²SCAN's split-off energies were typically 5% under the measured ones (in Carrier and Wei, arXiv:cond-mat/0403409), while its gaps are usually too narrow, and its spin splittings have had only one test against measurement (Sakano et al., arXiv:1205.3005)."}, "notes": ["The bands, and so the gap, were made self-consistent with spin–orbit coupling, with no atom moved."], "structure": {"cell": {"a": 7.401}, "sites": [["Sr", "4a", 0, 0, 0], ["Ca", "4b", 0.5, 0.5, 0.5], ["Si", "4c", 0.25, 0.25, 0.25]], "relaxed_in": "r²SCAN", "starting_structure": "a calculated one from the Open Quantum Materials Database"}, "values": {"r²SCAN_gap_without_the_coupling_eV": 0.66, "r²SCAN_gap_with_the_coupling_eV": 0.64, "valence_top_at": "X", "conduction_bottom_at": "X", "valence_spin_splitting_meV": 0, "valence_spin_splitting_coefficient_α_eV_Å": "under 0.05", "conduction_spin_splitting_meV": 0, "conduction_spin_splitting_coefficient_α_eV_Å": "under 0.05"}, "ground_state": {"method": "r²SCAN", "program": "dft", "energy_above_hull_meV_per_atom": 62, "magnetic_order": "none"}, "notes_on_the_results": {"notes": ["Without the coupling, neither edge is a threefold level that lies clear of the other bands, so no split-off energy is given.", "Spins at the valence edge: the band's two branches lie within 1 meV of each other. Near X they have no splitting that is linear in k, or one with a coefficient under 0.05 eV Å. The fit gives about 0.006, which is too small to be resolved here.", "Spins at the conduction edge: the band's two branches lie within 1 meV of each other. Near X they have no splitting that is linear in k, or one with a coefficient under 0.05 eV Å. The fit gives about 0.047, which is too small to be resolved here.", "The remaining notes are on the crystal's structure and ground state.", "The crystal lies 62 meV per atom above another structure of this formula, a measured one (COD 1528697) in space group Pnma.", "At its size, the gap in r²SCAN is typically 20 to 40% too narrow, by our tests, and can be under half the real one."]}, "run_times": {"this_property": ["r²SCAN+SOC single point with band energies (3 atoms, 5×5×5 k-mesh, with a search for the band edges over many further k-points): 14 s on 4 vCPUs (Intel Xeon)."]}}